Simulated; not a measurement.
{"formula": "Ag2Al2TeSe3", "space_group": "C2", "property": "point defect", "of": {"defect": "interstitial H"}, "method": {"name": "HSE06 supercell at one k-point, with the atoms held where r²SCAN+rVV10 left them after a search in PBEsol, and corrected for its size", "program": "VASP 6.6.1, with our DFT code for the band gap and the permittivities, and pydefect 0.10.1 for the correction", "known_error": "Hydrogen's levels were 0.09 eV from measured ones on average in eight semiconductors."}, "notes": ["Charges from +1 to −1 were calculated, in a supercell of 48 atoms whose images lie 11.1 Å apart. There, at one mean-value k-point, away from Γ, VASP relaxed 14 defect structures with PBEsol, and then, with r²SCAN+rVV10, the best at each charge that the defect held. A relaxation stops, often at its first step in the second functional, once it is predicted to gain under 4 meV more in the first or 8 meV in the second, and that gain is counted. One that runs out of steps may have up to 50 meV left. The size correction (after Kumagai and Oba) uses a static permittivity of 8.4 to 8.9 by axis.", "Only its likeliest places were calculated, so a lower one may have been missed. Only the nearest neighbours are listed, so longer bonds may be left out.", "The remaining notes are on the crystal's structure and ground state.", "r²SCAN+rVV10 puts Cu's and Ag's filled d levels too high, so such a compound's gap is typically 0.6 to 1.1 eV too narrow, and can close."], "structure": {"cell": {"a": 12.573, "b": 6.013, "c": 6.137, "beta": 117.71}, "sites": [["Ag", "4c", 0.133, 0, 0.873], ["Al", "4c", 0.129, 0.5251, 0.3892], ["Te", "2a", 0, 0.2886, 0], ["Se", "2b", 0, 0.7369, 0.5], ["Se", "4c", 0.2495, 0.2697, 0.7107]], "relaxed_in": "r²SCAN+rVV10", "starting_structure": "a calculated one from the Open Quantum Materials Database"}, "values": {"host_band_gap_eV": 2.19, "stable_charges": [1, -1], "transition_levels": [{"charges": "+1/-1", "above_valence_band_eV": 1.24, "below_conduction_band_eV": 0.95}]}, "ground_state": {"method": "r²SCAN+rVV10", "program": "our DFT code", "energy_above_hull_meV_per_atom": 29, "magnetic_order": "none"}, "notes_on_the_results": {"notes": ["VASP then ran HSE06 on three of the defect's structures and on the perfect cell, with the atoms held. Those are the states that were stable in r²SCAN or might become so, and the hybrid hasn't tested any other charge. The valence-band top is the perfect cell's highest level, moved by r²SCAN's step from its k-point to the true top, and the gap of 2.2 eV is HSE06's by our DFT code. These values leave out spin–orbit coupling, which narrows the ground state's gap by 0.06 eV.", "As the Fermi level rises through the gap, the defect's charge goes from +1 to −1. (+1/−1) lies 1.24 eV above the valence-band top and 0.95 eV below the conduction-band bottom. It takes more than one electron at once (negative U), and there the charge 0 lies 0.53 eV higher.", "Counting from the valence-band top, the study from r²SCAN+rVV10's energies, in the same gap, has (+1/−1) at 1.15 eV.", "At a charge of +1, it has 1 Se at 1.54 Å. At a charge of −1, it has 2 Al at 1.72 to 1.83 Å."]}, "run_times": {"this_property": ["Our DFT code, r²SCAN single point, 2 runs (8 atoms): 8 s (50 k-points) and 30 s (200 k-points) on 4 vCPUs.", "Our DFT code, r²SCAN single point with band energies, 2 runs (8 atoms, 50 k-points): 9 s (bands at 5 k-points) and 18 s (bands at 106 k-points) on 4 vCPUs (AMD EPYC).", "Our DFT code, HSE06 single point with band energies (8 atoms, 50 k-points, bands at 3 k-points): 92 s on 16 vCPUs (AMD EPYC).", "Our DFT code, r²SCAN single point with band energies (8 atoms, 5×5×5 k-mesh, bands at 4 k-points): 18 s on 4 vCPUs (AMD EPYC).", "Our DFT code, r²SCAN DFPT Γ-point phonons, permittivity and Born charges with their ground state (8 atoms, 75 k-points, 7×7×7 k-mesh for the density and further k-points of its own for the field's response): 78 s on 16 vCPUs (AMD EPYC).", "pydefect, finite-size charge corrections, 20 runs: 2 to 4 s each on 4 vCPUs (AMD EPYC), summing to 61 s.", "Its runs, timed or not, include those on the perfect crystal, and the semilocal search for the defect's structures."]}}